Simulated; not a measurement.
{"formula": "BaSrAu2In2", "space_group": "P-3m1", "property": "Bader charges", "method": {"name": "r²SCAN, with Bader's analysis of the density", "program": "our DFT code", "known_error": "In our tests on over 100 crystals, our DFT code's and VASP's mean charges of an element differed by 0.01 e in the median, and by about 0.3 e at most, in perchlorates, where our DFT code's match a calculation with all the electrons."}, "notes": ["A Bader charge is not an oxidation state: in a salt it's usually smaller, and in an alloy it also counts how the atoms share the space.", "Our own script averages the atoms' charges, and gives any maximum of the density on a bond between two like atoms of a non-metal or metalloid to those atoms.", "Electrons between the atoms, as in an electride, count as an atom's unless the density has a maximum there.", "The values leave out spin–orbit coupling."], "values": {"mean_charges_e": {"Ba": 1.29, "Sr": 1.39, "Au": -1.28, "In": -0.06}, "mean_basin_volumes_Å3": {"Ba": 29.1, "Sr": 19.2, "Au": 34.5, "In": 28.9}}, "structure": {"cell": {"a": 4.886, "c": 8.472}, "sites": [["Ba", "1a", 0, 0, 0], ["Sr", "1b", 0, 0, 0.5], ["Au", "2d", "1/3", "2/3", 0.2771], ["In", "2d", "1/3", "2/3", 0.7261]], "relaxed_in": "r²SCAN", "starting_structure": "a calculated one from the Alexandria database"}, "ground_state": {"method": "r²SCAN", "program": "our DFT code", "energy_above_hull_meV_per_atom": 56, "magnetic_order": "none"}, "run_times": {"this_property": ["Our DFT code, r²SCAN single point with Bader charges (6 atoms, 600 k-points): 17 s on 4 vCPUs (AMD EPYC)."]}}